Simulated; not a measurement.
{"material": "amorphous InGaZnO₄", "defect": "Sr in place of In", "method": "These results are calculated by density functional theory, in the hybrid HSE06 unless a key names another functional. The film is modelled by 6 periodic cells, with no surface, which were chosen from 8 for a low energy and a wide gap. First the learned potential PET-MAD-S 1.6 quenched them from the melt at about 60 K/ps, with springs to keep hot anions from pairing. r²SCAN then aged each by keeping whichever of over 100 local disturbances lowered it, and r²SCAN+rVV10 relaxed it to zero stress. Plain r²SCAN then relaxed its atoms once more. Each site is a random In atom of a cell. The film only relaxes about the defect, and isn't melted or annealed with it, so an impurity that was there during growth may be bonded otherwise. Our plane-wave PAW DFT code relaxed each charge at fixed volume and spin, first in r²SCAN (500 eV) from distorted starts and from the neighbouring charges' structures, and then in HSE06 (450 eV) from the best of those, at the k-point (¼, ¼, ¼), with Γ too for the band edges. Spin–orbit coupling and zero-point motion are left out. Charged cells have Kumagai and Oba's correction, and vertical levels that of Gake et al., both in our own code, with the film's dielectric constants from perturbation theory in r²SCAN, at Γ in one to three of its cells.", "known_error": "In our tests, mostly on vacancies, H and main-group guests in oxides and nitrides, a site's thermodynamic level in HSE06 moved by 0.05 eV in VASP at the same structures (root mean square), by 0.2 in a cell four times as large, and by 0.2 with 60% more starts, which moved a mean of six sites by 0.1. Most hardly moved, and a few by 1 eV or more. Those starts moved HSE06's vertical levels by 0.4 eV, and formation energies in both HSE06 and r²SCAN by 0.2, apart from two sites in Si₃N₄. Where we compared them, HSE06's gaps of such cells lay from about 1.5 eV under measured ones (SiO₂ and AlN) to about 1 over (Nb₂O₅), so whether a level near an edge is in a real film's gap isn't settled.", "check_against_measurements": "In HSE06, eleven vertical levels in amorphous oxides were 0.9 eV from measured absorption, photoemission and detrapping energies (root mean square), which misses our bar of 0.6, though an absorption also has the attraction that these leave out. The error in a change was 1.2 eV, against 2.1 for predicting none. HSE06's thermodynamic levels in two silicate glasses failed against redox potentials in melts: under 80% of pairs were in order, and changes were worse than predicting none. A melt compensates each charge and these cells don't, and the errors follow the defect's charge, by about 1 eV for each unit.", "definitions": "A level is the Fermi level at which two relaxed charges are equal in energy, whatever barrier lies between them. A vertical level keeps the atoms of its first charge, and has no attraction between electron and hole. Each method's edges are its own highest filled and lowest empty levels of the same cell with nothing added. They can be tail states, and they and the film's own traps can lie on the miscoordinated atoms that a fast quench leaves. U is the level at which a charge gains an electron less that at which it loses one. It is given only at sites where every carrier is on or beside the defect, and the spin on the Sr changes in both steps with no bond between anions made or broken, so its mean needn't be the difference of the mean levels. A carrier counts as spread if under about half of it lies in a sphere of 15 atoms' volume. So small a cell can't hold a shallow, hydrogen-like state. A state with no unpaired electron is spin-restricted. Each method has its own state of each charge, which is the lowest that it found, except that one with a spread carrier has to be 0.7 eV lower to count, and one with a carrier trapped elsewhere 0.5 eV. Charges that weren't tried can be lower, as the film itself can trap further carriers. A bond is any contact within 0.45 Å of the covalent radii's sum that no third atom bridges at over 80°. Formation energies have the Fermi level at the method's own valence edge, and exchange atoms with fcc Sr and tetragonal In. They leave out what the glass itself gained, where undoing the defect shows a gain. If the Sr held all the change, its formal valence would be the charge plus 3. An atom's spin or share is that in its Voronoi cell.", "charges_tried": ["0", "−1"], "site": "3 of 6", "place_angstrom": [1.55, 6.71, 3.29], "bonds_of_the_In_that_was_there_in_r2scan": "O at 2.12, O at 2.14, O at 2.18, O at 2.21, O at 2.22, O at 2.38 Å", "the_host_cells_atoms_by_number_of_bonds_in_r2scan": {"Ga": {"4": 9, "5": 6}, "In": {"5": 5, "6": 10}, "O": {"3": 24, "4": 36}, "Zn": {"4": 10, "5": 5}}, "structure_before_relaxing_made_from_the_r2scan_host": {"lattice_angstrom": [[11.193, -0.262, -0.136], [-0.263, 10.803, -0.078], [-0.131, -0.079, 10.673]], "positions_angstrom": {"Ga1": [0.13, 7.38, 0.63], "Ga2": [2.57, 9.74, 6.59], "Ga3": [3.86, 1.04, 4.49], "Ga4": [5.54, 6.13, 0.78], "Ga5": [6.96, 1.76, 7.5], "Ga6": [9.32, 9.32, 11.38], "Ga7": [7.17, 3.53, 2.09], "Ga8": [4.3, 9.15, 3.38], "Ga9": [9.48, 0.46, 6.67], "Ga10": [1.56, 3.1, 3.45], "Ga11": [9.74, 8.74, 3.86], "Ga12": [3.21, 8.13, 0.65], "Ga13": [6.94, 7.1, 3.56], "Ga14": [5.36, 2.3, 10.32], "Ga15": [8.97, 8.47, 6.85], "In16": [2.09, 1.77, 6.79], "In17": [7.76, 2.2, 4.61], "In18": [4.68, 3.79, 7.03], "In19": [4.29, 6.9, 5.77], "In20": [10.52, 3.91, 1.05], "In21": [4.56, 4.21, 3.6], "In22": [0.8, 10.43, 9.0], "In23": [10.08, 5.67, 8.34], "In24": [3.47, 1.12, 1.37], "In25": [7.38, 5.16, 6.05], "In26": [1.71, 4.87, 6.41], "In27": [4.36, 10.01, 8.98], "In28": [6.05, 9.75, 5.97], "In29": [10.47, 2.58, 8.89], "O30": [6.67, 5.79, 10.16], "O31": [5.87, 8.57, 9.52], "O32": [6.16, 5.68, 4.44], "O33": [0.9, 1.2, 2.87], "O34": [2.98, 0.22, 8.07], "O35": [9.38, 7.53, 10.98], "O36": [10.04, 7.03, 6.79], "O37": [8.85, 4.21, 4.88], "O38": [2.71, 8.86, 9.72], "O39": [5.22, -0.16, 4.45], "O40": [5.42, 5.82, 7.2], "O41": [2.51, 4.77, 2.8], "O42": [8.6, 4.72, 1.95], "O43": [3.66, 4.84, 5.39], "O44": [9.15, 9.92, 8.02], "O45": [8.77, 7.16, 3.83], "O46": [5.62, 4.69, 1.85], "O47": [3.22, 7.77, 4.12], "O48": [0.42, 6.83, 9.6], "O49": [-0.2, 3.56, 3.12], "O50": [3.35, 2.34, 3.22], "O51": [8.77, 1.85, 7.92], "O52": [-0.13, 6.12, 1.99], "O53": [9.45, 4.27, 9.84], "O54": [0.45, 5.91, 4.91], "O55": [8.03, 5.49, 7.95], "O56": [7.86, 10.2, 0.2], "O57": [9.86, 1.55, 5.19], "O58": [4.2, 8.91, 6.79], "O59": [9.37, 9.59, 5.44], "O60": [5.9, 2.95, 8.68], "O61": [3.92, 3.08, 0.32], "O62": [7.15, 2.77, 0.35], "O63": [11.04, 4.04, 7.35], "O64": [5.83, 8.32, 4.36], "O65": [7.58, 0.6, 5.98], "O66": [0.3, 1.29, 7.91], "O67": [6.65, 3.17, 6.26], "O68": [9.58, 9.92, 2.47], "O69": [3.78, 6.37, 0.36], "O70": [10.19, 1.86, 0.18], "O71": [6.25, 0.13, 8.1], "O72": [2.97, 10.47, 2.74], "O73": [1.63, 8.0, 1.54], "O74": [8.46, 1.89, 2.61], "O75": [1.28, 3.08, 5.32], "O76": [-0.26, 9.97, 10.75], "O77": [1.03, 9.05, 7.35], "O78": [1.89, 1.07, 10.51], "O79": [2.33, 6.77, 6.89], "O80": [4.07, 2.02, 6.03], "O81": [2.71, 3.54, 7.93], "O82": [0.37, 8.59, 4.12], "O83": [4.63, 8.82, 1.57], "O84": [7.16, 8.22, 7.02], "O85": [6.14, 2.79, 3.45], "O86": [6.78, 7.31, 1.72], "O87": [5.08, 0.62, 0.07], "O88": [1.14, 3.99, 0.0], "O89": [2.34, 0.1, 5.33], "Zn90": [9.83, 5.36, 3.58], "Zn91": [2.28, 2.82, 9.67], "Zn92": [7.39, 9.79, 8.87], "Zn93": [10.49, 3.36, 5.53], "Zn94": [0.44, 1.03, 1.0], "Zn95": [2.74, 4.76, 0.84], "Zn96": [8.29, 6.26, 0.84], "Zn97": [6.44, 6.92, 8.48], "Zn98": [6.34, 9.05, 0.74], "Zn99": [7.48, 4.16, 9.4], "Zn100": [1.2, 10.24, 3.52], "Zn101": [8.39, 1.27, 0.77], "Zn102": [10.22, 1.29, 3.25], "Zn103": [0.48, 7.66, 5.94], "Zn104": [1.86, 7.53, 8.55], "Sr105": [1.55, 6.71, 3.29]}}, "gap_in_hse06_ev": 2.7, "gap_in_r2scan_ev": 1.5, "levels": [{"charges": "0/−1", "above_valence_edge_in_hse06_ev": 0.43, "below_conduction_edge_in_hse06_ev": 2.28, "above_valence_edge_in_r2scan_ev": 0.12, "notes_on_hse06": ["Here the spin changes on the atoms beside the Sr, and hardly on the Sr itself."]}], "vertical_levels": [{"from_charge": "0", "to_charge": "−1", "above_valence_edge_in_hse06_ev": 2.08, "below_conduction_edge_in_hse06_ev": 0.62}], "states_in_hse06": [{"charge": "0", "unpaired_electrons": 1, "carriers": "on or beside the defect", "lowest_of_the_charges_tried_at_fermi_levels": "below 0.43 eV", "formation_energy_in_r2scan_ev": -0.7, "bonds_of_the_added_Sr": "O at 2.37, O at 2.38, O at 2.41, O at 2.41, O at 2.52, O at 2.61 Å", "atoms_with_most_spin": [{"atom": "O52", "spin": 0.86, "from_the_added_atom_angstrom": 2.6, "bonds": "Ga at 2.02, In at 2.24, Sr at 2.61 Å"}], "other_minima": [{"uncorrected_energy_over_this_in_hse06_ev": -0.35, "unpaired_electrons": 1, "carriers": "some trapped elsewhere in the film"}], "unpaired_electrons_tried_in_either_method": [1], "starts": {"HSE06": 3, "r²SCAN": 9}, "largest_force_ev_per_angstrom": 0.037, "relaxed_positions_of_atoms_that_moved_over_0.15_angstrom": {"Ga1": [0.12, 7.75, 0.37], "Ga8": [4.47, 9.25, 3.34], "O32": [6.11, 5.98, 4.56], "O41": [2.55, 4.56, 2.72], "O47": [3.56, 7.92, 4.24], "O52": [-0.19, 6.24, 1.67], "O54": [0.23, 5.77, 5.05], "O64": [6.28, 8.8, 3.98], "O76": [-0.24, 9.79, 10.7], "O84": [7.09, 8.13, 6.87], "Sr105": [1.7, 6.72, 3.39]}}, {"charge": "−1", "unpaired_electrons": 0, "lowest_of_the_charges_tried_at_fermi_levels": "above 0.43 eV", "formation_energy_in_r2scan_ev": -0.58, "correction_included_in_hse06_ev": 0.11, "bonds_of_the_added_Sr": "O at 2.40, O at 2.41, O at 2.42, O at 2.44, O at 2.47, O at 2.53 Å", "unpaired_electrons_tried_in_either_method": [0], "starts": {"HSE06": 2, "r²SCAN": 6}, "largest_force_ev_per_angstrom": 0.015, "relaxed_positions_of_atoms_that_moved_over_0.15_angstrom": {"Ga8": [4.5, 9.25, 3.35], "O32": [6.11, 6.0, 4.57], "O41": [2.52, 4.52, 2.73], "O47": [3.57, 7.92, 4.25], "O54": [0.28, 5.76, 5.07], "O64": [6.3, 8.81, 3.97], "O73": [1.54, 8.16, 1.41], "O76": [-0.34, 10.07, 10.63], "O84": [7.11, 8.13, 6.85], "Zn93": [10.5, 3.51, 5.45], "Sr105": [1.71, 6.7, 3.36]}}]}